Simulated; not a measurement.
{"formula": "KCO", "space_group": "I4/mmm", "property": "effective masses", "method": {"name": "r²SCAN without spin–orbit coupling or phonons, as the bare bands' conductivity masses, averaged over each edge's carriers at 300 K", "program": "The DFT code and BoltzTraP2 26.3.1", "known_error": "In our tests against HSE06 with spin–orbit coupling, r²SCAN's mean masses were 8% off for the electrons of 12 semiconductors and 13% off for the holes of nine, which were mostly too light."}, "notes": ["A carrier's mass is the harmonic mean over directions.", "The distance to the next band is the least at one k-point, among the states within 0.1 eV of the edge.", "Coordinates of k are in the reciprocal axes of the conventional cell.", "The remaining notes are on the crystal's structure and ground state.", "The gap in r²SCAN is typically 20 to 30% too narrow, by our tests."], "values": {"electron_mass_mₑ": 0.67, "electron_masses_by_direction_mₑ": {"in the ab plane": 0.54, "along c": 1.3}, "electron_density_of_states_mass_mₑ": 0.73, "effective_density_of_conduction_states_at_300_K_per_cm3": 1.6e+19, "conduction_bottom_at": "Γ", "distance_to_the_next_conduction_band_eV": 1.92, "hole_mass_mₑ": 2.8, "hole_masses_by_direction_mₑ": {"in the ab plane": 2.5, "along c": 4.0}, "hole_density_of_states_mass_mₑ": 11, "effective_density_of_valence_states_at_300_K_per_cm3": 9.5e+20, "valence_top_at": "near k = (0.3, 0, 0)", "distance_to_the_next_valence_band_eV": 0.0}, "structure": {"cell": {"a": 3.914, "c": 12.677}, "sites": [["K", "4e", 0, 0, 0.1416], ["C", "4e", 0, 0, 0.4515], ["O", "4e", 0, 0, 0.3492]], "relaxed_in": "r²SCAN", "starting_structure": "a calculated one from the Materials Cloud three-dimensional crystals database, as copied in the data set Massive Atomic Diversity"}, "ground_state": {"method": "r²SCAN", "program": "dft", "energy_above_hull_meV_per_atom": 357, "magnetic_order": "none"}, "run_times": {"this_property": ["r²SCAN single point with band energies, 6 runs (6 atoms, 100 k-points): from 5 s (bands at 1 k-point) to 11 s (bands at 320 k-points) on 4 vCPUs (AMD EPYC), summing to 46 s.", "BoltzTraP2, band interpolation and Boltzmann transport (6 atoms, 3 bands, 497 irreducible k-points): 5 s on 4 vCPUs (AMD EPYC).", "Together these used 3.4 vCPU-minutes."]}}